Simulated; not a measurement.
{"fragment": "SiCl", "formula": "SiCl", "covered_by": "Si*, 20 in the cell, or 14.8 a nm²", "face": "Mo₃Si(110)", "about": "Part of a network of reactions for the thermal atomic layer deposition of Mo3Si on itself. The slab was cut from the crystal at rev-vdW-DF2's lattice (a = 4.891 Å), and is 6.7 Å thick, with its lowest 44% of atoms held and Si outermost. In rev-vdW-DF2 it had the lowest surface energy of 15 endings of 5 low-index faces that aren't polar, each in its smallest cell, at chemical potentials midway between those of the film's equilibria with its two neighbouring solids. In rev-vdW-DF2's tests of this slab with Cl, CO and an adatom, a finer k-mesh than the energies' moved an energy of adsorption by up to 0.008 eV (0.5%), a wider cell (where the site was the same) by 0.005 eV (0.3%), and more held layers by 0.05 eV (3.1%), where the percentages are of those energies' mean size.", "method": "Plane-wave PAW DFT in our DFT code. rev-vdW-DF2 made the structures and vibrations, from starts that learned potentials proposed, and r²SCAN+rVV10, optB88-vdW and RPBE are single points on those structures. optB88-vdW is close kin to rev-vdW-DF2, so their agreement shows little. RPBE has no dispersion, so it binds large fragments too weakly, to the slab and to each other. A star marks what is adsorbed. Energies are electronic, with no zero-point energy unless they say so. PET-MAD ran with D3 dispersion. The slab is Mo48Si24, with its lowest 32 atoms held, in a cell of 1.35 nm² by 25 Å, with a dipole correction. Its k-mesh is 2×2 shifted for structures and 3×3 shifted for energies, which are extrapolated from a Gaussian smearing of 0.2 eV. Each energy had a search for lower electronic states. rev-vdW-DF2's also tested for a magnet, and the other methods have spin only where it found one. In a bond or a structure the slab's atoms are marked (s) and the layer's (l), and z is from the slab's highest atom under the layer alone. Atoms count as bonded within 1.22 times the sum of their covalent radii plus 0.1 Å, and hollows of different stacking aren't told apart. Wavenumbers are with the slab held still, so by the reduced mass the stretch of a bond to one of its atoms is too low, by up to about half where that atom is much the lighter. The layer is held still too, so the stretch of a heavy atom's bond to one of its light atoms can be several times too low. The layer serves as the surface. Its atoms stay near their places in the lowest arrangement found in which all touch the slab, and none of the slab's moves by over about 1.8 Å. Each energy is taken against that layer alone. Whatever the equation names is added to the whole layer. Whether such a layer would form, or last at a process's temperature, isn't tested here.", "the_layer_alone_in_rev-vdW-DF2": {"copies_by_their_bonds": {"Si to 3 Mo and 2 Si": 8, "Si to 2 Mo and 1 Si": 4, "Si to 1 Mo and 1 Si": 4, "Si to 2 Mo and 2 Si": 2, "Si to 1 Mo": 2}, "contacts_of_bonding_length_between_copies": {"Si–Si": 27}}, "known_errors": ["Against 9 binding energies of H, O and small molecules on Ru, Rh and Ir, derived from measurements, the mean absolute error was 0.33 eV (29% of the mean size) in rev-vdW-DF2, 0.49 (43%) in r²SCAN+rVV10, 0.33 (29%) in optB88-vdW and 0.29 (25%) in RPBE. In rev-vdW-DF2, all of them were too strong. RPBE's error is mostly that of NH₃ and two alkanes, which it binds too weakly or not at all. In rev-vdW-DF2, 7 differences between them of over 0.2 eV (0.61 on average) were 25% off, and 100% had the right sign. So rev-vdW-DF2 missed our pass mark (0.2 eV and 25%, with differences under 50% off and 85% right in sign). Trends between faces are barely tested. No measured case had a halogen, a precursor or a large ligand, or was on Mo or a compound.", "That check is of clean faces. Among spectators only two values were checked, water's binding among O on Ru and CO's barrier to burning among O on Rh (with 0.44 of a layer, against the measured 0.5), and the mean absolute error was 0.18 eV (20% of the mean size) in rev-vdW-DF2, 0.33 (37%) in r²SCAN+rVV10, 0.18 (21%) in optB88-vdW and 0.27 (30%) in RPBE. These are too few for a pass.", "A lower arrangement may exist. A fragment that is no step's reactant has seldom had such a start.", "Of 161 random states and tops on covered faces, a search twice as long from another seed found one lower by over 0.1 eV for 29 (18%), by 1.12 eV at most, and only a higher one for 25. It found one for 1 of the 2 that had none.", "In 14 random cases with no spin in the narrower cells, VASP's r²SCAN+rVV10 gave the saddles' heights over their two ends within 0.008 eV of this program's on average (1.0% of their mean size), and 0.04 eV at worst."], "search": "The learned potential PET-MAD relaxed 40 starts, and then 16 changes to the lowest. Another learned potential relaxed the lowest again, with more starts. DFT relaxed 5 of the proposed structures.", "reaction": "SiH4(g) + HCl(g) → SiCl* + 2.5 H2(g)", "its_energy_eV": {"covered": {"rev-vdW-DF2": -0.92, "r²SCAN+rVV10": -1.01, "optB88-vdW": -0.82, "RPBE": -0.4, "range": "0.61 eV, 77% of their mean size (0.19 eV without RPBE)", "signs": "agree"}, "clean": {"rev-vdW-DF2": -1.5, "r²SCAN+rVV10": -1.52, "optB88-vdW": -1.42, "RPBE": -1.09}}, "rise_from_the_clean_face_eV": {"rev-vdW-DF2": 0.58, "r²SCAN+rVV10": 0.51, "optB88-vdW": 0.61, "RPBE": 0.69, "range": "0.18 eV, 30% of their mean size (0.10 eV without RPBE)", "signs": "agree"}, "in_rev-vdW-DF2": {"bonded": "Si to 4 Si", "bonded_on_the_clean_face": "Si to 2 Mo and 2 Si", "bonds_to_the_slab_Å": {"Si1–Si(l)": [2.38, 2.39, 2.39], "Si1–Si(s)": [2.66]}, "own_bonds_Å": {"Si1–Cl2": 2.09}, "bader_charge_e": -0.13, "bader_charges_e": {"Si1": 0.6, "Cl2": -0.73}, "work_function_eV": {"the_layer_alone": 4.7, "with_it": 4.76}, "wavenumbers_cm-1": "42 72 166 241 303 508", "structure_Å": "Si1 0.00 0.00 2.30; Cl2 0.30 -0.69 4.25; Si(s) 1.16 0.17 -0.09; Si(l) -1.85 0.60 0.90; Si(l) 0.04 -1.88 0.82; Si(l) 0.81 2.13 1.59"}, "run_times": ["a search for a fragment's layers with the learned potential PET-MAD (104 atoms): 2,033 s on 16 vCPUs (AMD EPYC).", "anneals by molecular dynamics, and relaxations with a learned potential, and not DFT (92 atoms): 119 s on one shared H100.", "relaxations with a learned potential, and not DFT, 2 runs (92 to 94 atoms): 2 to 9 s each on one shared H100.", "rev-vdW-DF2 relaxation of a slab in our DFT code, 10 runs (92 to 94 atoms): 88 to 267 s each on 16 vCPUs (AMD EPYC, Intel Xeon).", "rev-vdW-DF2 single point on a slab in our DFT code, with a search for lower electronic states, 5 runs (92 to 94 atoms): 17 to 721 s each on 16 vCPUs (AMD EPYC, Intel Xeon).", "a search for a fragment's poses with the learned potential PET-MAD (94 atoms): 210 s on 16 vCPUs (AMD EPYC).", "r²SCAN+rVV10 single point on a slab in our DFT code, with a search for lower electronic states, 2 runs (92 to 94 atoms): 210 to 247 s each on 16 vCPUs (Intel Xeon).", "optB88-vdW single point on a slab in our DFT code, with a search for lower electronic states, 2 runs (92 to 94 atoms): 67 to 211 s each on 16 vCPUs (AMD EPYC, Intel Xeon).", "RPBE single point on a slab in our DFT code, with a search for lower electronic states, 2 runs (92 to 94 atoms): 51 to 129 s each on 16 vCPUs (AMD EPYC, Intel Xeon).", "rev-vdW-DF2 force constants of an adsorbate by finite differences in our DFT code (94 atoms): 245 s on 16 vCPUs (AMD EPYC)."]}